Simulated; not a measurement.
{"formula": "Y7BCl12", "space_group": "R-3", "property": "band gap", "method": {"name": "HSE06, without phonons or spin–orbit coupling", "program": "dft", "known_error": "In our tests HSE06 left no gap in two magnets that are measured to have one of about 1 eV or more."}, "notes": ["The calculation keeps the crystal's symmetry, so it could miss a gap that needs orbitals or charges to order, or atoms to pair.", "The remaining notes are on the crystal's structure and ground state.", "Without a U, r²SCAN+rVV10 can turn an insulating oxide or halide with moments into a metal.", "r²SCAN+rVV10 can give a metal moments that are too large, or that the real one lacks, and can choose the wrong order."], "caution": "The crystal's structure or ground state is in some doubt; see the notes after the results.", "structure": {"cell": {"a": 13.719, "c": 9.275}, "sites": [["Y", "3a", 0, 0, 0], ["Y", "18f", 0.0442, 0.1657, 0.3433], ["B", "3b", 0, 0, 0.5], ["Cl", "18f", 0.0228, 0.5867, 0.1634], ["Cl", "18f", 0.0498, 0.1846, 0.8425]], "relaxed_in": "r²SCAN+rVV10", "starting_structure": "a calculated one from the Alexandria database"}, "values": {"band_gap_eV": 0.0, "sizes_of_the_largest_moments_within_atomic_spheres_μB": {"Y": 0.13}}, "ground_state": {"method": "r²SCAN+rVV10", "program": "dft", "energy_above_hull_meV_per_atom": 6, "band_gap_eV": 0.0, "magnetic_order": "ferromagnetic", "kind_of_order_is_decided_in_this_method": false}, "notes_on_the_results": {"notes": ["The valence and conduction bands overlap, by at least 0.19 eV.", "It isn't counted as a half-metal in HSE06: the minority spin has a gap of 0.13 eV, but the Fermi level lies at or beyond its lower edge.", "The remaining notes are on the crystal's structure and ground state.", "The magnetic order is undecided, since the lowest states are too close to rank with confidence."]}, "run_times": {"this_property": ["HSE06 single point with band energies (20 atoms, 28 k-points, bands at 8 k-points, spin-polarised): 3.8 min on 16 vCPUs (Intel Xeon)."]}}